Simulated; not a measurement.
{"material": "amorphous P₂Si₂O₉ on Ge₇Sn", "family": "amorphous insulators on silicon, germanium and other cubic channels", "design": {"channel": "Ge7Sn", "host": "Si", "guest": "P", "share": 0.5, "nitrogen": 0}, "what": "one cell of amorphous P₂Si₂O₉", "formula": "O81P18Si18", "method": "Quenched from the melt with the learned potential PET-MAD, which also gave the vibrations, and relaxed with its cell in r²SCAN (our DFT code). The gap with vibrations is from one snapshot, so its difference from the gap at rest is noisy. A gap is at Γ. It passes over one filled level for every 20 anions, and up to as many empty ones that are spread over fewer than ten atoms. The optical permittivity is from r²SCAN in VASP.", "check_against_measurements": {"summary": "This method failed its check, against internal photoemission from one group on 12 channels and photoemission from seven groups on silicon. Between channels, a change in the insulator's conduction edge over the channel's valence edge was 0.68 eV off (root mean square), where 0.5 was allowed and predicting no change gives 0.70. A change of insulator was 0.69 eV off for electrons, against 0.64, and 0.87 for holes, against 0.92. Without silica, both were about twice as far off as predicting no change. Against internal photoemission, the conduction edges of insulators other than silica lay 0.5 eV too low on silicon, on average, and 0.5 eV too high on germanium. Barriers for holes were 0.7 eV too high on average, and Al₂O₃'s and HfO₂'s on silicon 0.9 to 2.3 eV too high. Nine of the alloy channels weren't compared, SiGe among them. The channel's gap, which the barrier for electrons subtracts, is unchecked, as are the density, the permittivity and the bonds.", "properties": {}}, "caveats": ["By our own rule, a cell is partly crystallised if its cations' strongest Bragg peak is over half a perfect crystal's. Glassy ones have 0.15 to 0.4 of it, and some lie between.", "The hybrid's gaps of these glasses can miss those of real films by about 2 eV either way. Silica's is 9.9 eV against a measured 8.9 (Afanas'ev and Stesmans, 2000)."], "quench_ps": 13.8, "partly_crystallised": false, "density_g_cm3": 1.997, "optical_permittivity_zz": 2.022, "gap_ev": {"r2scan": 4.871, "hse06": 5.984, "dielectric_dependent_pbe0": 9.336, "dielectric_dependent_pbe0_with_vibrations": 8.721}, "cations": {"P": {"anions_around": 4.0, "median_bond_angstrom": 1.558}, "Si": {"anions_around": 4.056, "median_bond_angstrom": 1.618}}, "largest_force_left_ev_angstrom": 0.046, "structure_from_learned_potential": {"lattice_angstrom": [[12.677, 0.0, 0.0], [0.0, 12.677, 0.0], [0.0, 0.0, 12.677]], "sites_fractional": [["O", 0.7309, 0.9188, 0.056], ["P", 0.0975, 0.2347, 0.1695], ["O", 0.2446, 0.1062, 0.98], ["O", 0.191, 0.2667, 0.8674], ["P", 0.801, 0.5084, 0.0146], ["O", 0.7056, 0.074, 0.1916], ["P", 0.7445, 0.6182, 0.8134], ["O", 0.5713, 0.9836, 0.3259], ["O", 0.3819, 0.2422, 0.3296], ["P", 0.8616, 0.9161, 0.3401], ["O", 0.1761, 0.7911, 0.5284], ["O", 0.14, 0.014, 0.442], ["O", 0.1733, 0.4001, 0.4572], ["O", 0.1771, 0.2427, 0.2633], ["O", 0.4881, 0.6146, 0.0916], ["O", 0.036, 0.1651, 0.5238], ["O", 0.5714, 0.9182, 0.9312], ["O", 0.738, 0.5085, 0.1208], ["Si", 0.7023, 0.5083, 0.4815], ["Si", 0.7839, 0.1013, 0.462], ["O", 0.965, 0.1703, 0.7197], ["O", 0.6532, 0.5636, 0.7423], ["O", 0.6756, 0.5986, 0.3923], ["O", 0.4575, 0.544, 0.6905], ["O", 0.1861, 0.0906, 0.6236], ["P", 0.1356, 0.8028, 0.7814], ["O", 0.9458, 0.8464, 0.3729], ["O", 0.8643, 0.0312, 0.3884], ["P", 0.9435, 0.1087, 0.6253], ["P", 0.1668, 0.2017, 0.9573], ["O", 0.495, 0.665, 0.4061], ["Si", 0.235, 0.9935, 0.6922], ["O", 0.7457, 0.8745, 0.3643], ["P", 0.9032, 0.6886, 0.111], ["Si", 0.8206, 0.4125, 0.1712], ["O", 0.8084, 0.7208, 0.1658], ["O", 0.5675, 0.0476, 0.7749], ["Si", 0.2674, 0.1905, 0.3366], ["O", 0.2249, 0.1893, 0.4594], ["O", 0.1695, 0.2609, 0.0704], ["O", 0.9617, 0.774, 0.0471], ["O", 0.1141, 0.7136, 0.7035], ["O", 0.5483, 0.9617, 0.1219], ["Si", 0.2926, 0.8422, 0.5217], ["O", 0.2424, 0.7803, 0.8326], ["Si", 0.284, 0.7973, 0.9586], ["O", 0.0526, 0.1495, 0.9594], ["Si", 0.7945, 0.0056, 0.1301], ["O", 0.9027, 0.4668, 0.2495], ["Si", 0.0086, 0.0697, 0.0505], ["Si", 0.3313, 0.035, 0.9158], ["O", 0.5699, 0.2838, 0.3254], ["O", 0.3879, 0.7625, 0.5383], ["O", 0.2762, 0.0651, 0.3065], ["O", 0.5748, 0.6833, 0.6036], ["Si", 0.6421, 0.9311, 0.4184], ["Si", 0.1046, 0.6965, 0.5732], ["O", 0.1512, 0.9117, 0.2668], ["O", 0.7202, 0.3982, 0.4221], ["O", 0.087, 0.5369, 0.3389], ["O", 0.4532, 0.3277, 0.1608], ["O", 0.9602, 0.995, 0.6083], ["Si", 0.9727, 0.5662, 0.286], ["O", 0.3081, 0.9298, 0.6124], ["O", 0.5281, 0.4988, 0.2981], ["O", 0.9792, 0.6881, 0.5572], ["O", 0.6416, 0.1035, 0.9629], ["O", 0.0489, 0.8085, 0.866], ["O", 0.1389, 0.9116, 0.7273], ["O", 0.9057, 0.624, 0.3764], ["P", 0.4772, 0.2582, 0.2477], ["Si", 0.583, 0.0436, 0.215], ["P", 0.5682, 0.6011, 0.3298], ["O", 0.6864, 0.0246, 0.4924], ["O", 0.8619, 0.9392, 0.2174], ["O", 0.4286, 0.7865, 0.1879], ["O", 0.1753, 0.7872, 0.0262], ["O", 0.8476, 0.6068, 0.7627], ["O", 0.5722, 0.8468, 0.4809], ["P", 0.3751, 0.5887, 0.0248], ["Si", 0.6958, 0.3031, 0.3418], ["P", 0.5124, 0.7184, 0.1492], ["O", 0.0495, 0.9543, 0.0197], ["O", 0.4035, 0.5146, 0.9413], ["O", 0.2873, 0.5792, 0.1], ["O", 0.2982, 0.901, 0.4068], ["O", 0.0694, 0.1133, 0.1579], ["O", 0.5946, 0.6829, 0.2384], ["O", 0.502, 0.1408, 0.2118], ["O", 0.8822, 0.0706, 0.0648], ["O", 0.804, 0.5549, 0.5423], ["O", 0.7423, 0.1972, 0.3912], ["O", 0.5945, 0.7782, 0.0699], ["O", 0.8627, 0.4038, 0.0444], ["P", 0.1092, 0.4943, 0.4557], ["P", 0.6117, 0.8956, 0.041], ["P", 0.5637, 0.5693, 0.6575], ["Si", 0.0616, 0.8319, 0.9958], ["O", 0.3707, 0.7104, 0.9747], ["O", 0.7527, 0.3241, 0.2282], ["O", 0.448, 0.0788, 0.9327], ["O", 0.9944, 0.4876, 0.5044], ["O", 0.745, 0.5095, 0.9108], ["O", 0.7044, 0.7079, 0.8737], ["O", 0.1577, 0.5907, 0.5211], ["P", 0.1429, 0.1164, 0.513], ["P", 0.2131, 0.9659, 0.3453], ["O", 0.2944, 0.0351, 0.7931], ["O", 0.3247, 0.9167, 0.9625], ["P", 0.5662, 0.0536, 0.8897], ["O", 0.8422, 0.1504, 0.5633], ["Si", 0.5094, 0.7404, 0.5088], ["Si", 0.9162, 0.5929, 0.4997], ["O", 0.8827, 0.6025, 0.0183], ["O", 0.608, 0.4945, 0.5665], ["O", 0.9924, 0.6382, 0.1808], ["O", 0.0041, 0.3005, 0.1808]]}, "structure_after_r2scan": {"lattice_angstrom": [[12.247, -0.238, -0.104], [-0.238, 12.827, 0.271], [-0.104, 0.271, 12.495]], "sites_fractional": [["O", 0.7186, 0.9111, 0.0689], ["P", 0.0902, 0.2381, 0.1501], ["O", 0.2426, 0.1396, 0.9638], ["O", 0.1749, 0.2924, 0.8414], ["P", 0.8084, 0.4951, 0.0372], ["O", 0.702, 0.0704, 0.1949], ["P", 0.7228, 0.599, 0.8373], ["O", 0.5652, 0.9773, 0.3384], ["O", 0.3909, 0.2629, 0.305], ["P", 0.8673, 0.9222, 0.3329], ["O", 0.175, 0.806, 0.5222], ["O", 0.1438, 0.0261, 0.4254], ["O", 0.208, 0.43, 0.4543], ["O", 0.1759, 0.2503, 0.2408], ["O", 0.4492, 0.6154, 0.1095], ["O", 0.0412, 0.1635, 0.5165], ["O", 0.5524, 0.9169, 0.9431], ["O", 0.7713, 0.4772, 0.1536], ["Si", 0.7023, 0.4856, 0.4983], ["Si", 0.7832, 0.0856, 0.4683], ["O", 0.9917, 0.1358, 0.7196], ["O", 0.618, 0.5443, 0.7762], ["O", 0.6624, 0.5718, 0.4063], ["O", 0.435, 0.5073, 0.6778], ["O", 0.2088, 0.095, 0.6044], ["P", 0.1299, 0.8163, 0.7805], ["O", 0.9539, 0.855, 0.369], ["O", 0.8648, 0.0337, 0.3833], ["P", 0.9579, 0.0896, 0.6194], ["P", 0.1546, 0.2229, 0.9325], ["O", 0.4776, 0.637, 0.4222], ["Si", 0.2468, 0.0005, 0.6862], ["O", 0.7468, 0.8748, 0.3492], ["P", 0.8919, 0.6909, 0.114], ["Si", 0.8841, 0.385, 0.1813], ["O", 0.7935, 0.7106, 0.1707], ["O", 0.566, 0.0485, 0.7827], ["Si", 0.2749, 0.2043, 0.3167], ["O", 0.2284, 0.2051, 0.4391], ["O", 0.1478, 0.2822, 0.0466], ["O", 0.9351, 0.7837, 0.04], ["O", 0.1105, 0.7287, 0.7036], ["O", 0.5332, 0.9556, 0.1347], ["Si", 0.2999, 0.8513, 0.5213], ["O", 0.2367, 0.7967, 0.8413], ["Si", 0.2697, 0.821, 0.9701], ["O", 0.0415, 0.1594, 0.9362], ["Si", 0.7861, 0.0093, 0.124], ["O", 0.9699, 0.4637, 0.2407], ["Si", 0.9976, 0.0759, 0.0286], ["Si", 0.3257, 0.0567, 0.9148], ["O", 0.5931, 0.2919, 0.2911], ["O", 0.3867, 0.7636, 0.5385], ["O", 0.2857, 0.0811, 0.293], ["O", 0.5643, 0.659, 0.6171], ["Si", 0.6451, 0.9126, 0.4199], ["Si", 0.1084, 0.706, 0.5735], ["O", 0.1648, 0.9199, 0.257], ["O", 0.7196, 0.3784, 0.4398], ["O", 0.1131, 0.5796, 0.3507], ["O", 0.4719, 0.3127, 0.1214], ["O", 0.972, 0.9811, 0.5901], ["Si", 0.9957, 0.5774, 0.2849], ["O", 0.3217, 0.9293, 0.6187], ["O", 0.4991, 0.4771, 0.3146], ["O", 0.9818, 0.6826, 0.5476], ["O", 0.6514, 0.0916, 0.9729], ["O", 0.0344, 0.8186, 0.8581], ["O", 0.1407, 0.9248, 0.7234], ["O", 0.9038, 0.6042, 0.3692], ["P", 0.4916, 0.2595, 0.2235], ["Si", 0.5764, 0.0382, 0.224], ["P", 0.5493, 0.5754, 0.3457], ["O", 0.6953, 0.994, 0.5043], ["O", 0.8713, 0.9524, 0.2089], ["O", 0.4196, 0.7777, 0.2245], ["O", 0.1554, 0.7986, 0.0316], ["O", 0.8223, 0.5855, 0.7769], ["O", 0.5839, 0.8141, 0.4761], ["P", 0.3665, 0.6201, 0.9994], ["Si", 0.7133, 0.2931, 0.3487], ["P", 0.4917, 0.7092, 0.1715], ["O", 0.0358, 0.9632, 0.0022], ["O", 0.4294, 0.5875, 0.9099], ["O", 0.2555, 0.5869, 0.0315], ["O", 0.311, 0.9227, 0.4091], ["O", 0.0651, 0.1195, 0.1369], ["O", 0.5795, 0.6585, 0.2514], ["O", 0.5, 0.1366, 0.2175], ["O", 0.8684, 0.0773, 0.0465], ["O", 0.8145, 0.5339, 0.5476], ["O", 0.7226, 0.1791, 0.4058], ["O", 0.5745, 0.7735, 0.0884], ["O", 0.8878, 0.401, 0.0433], ["P", 0.1367, 0.5164, 0.4621], ["P", 0.594, 0.8894, 0.0556], ["P", 0.5482, 0.5428, 0.6711], ["Si", 0.0411, 0.8403, 0.9891], ["O", 0.3706, 0.7525, 0.9967], ["O", 0.809, 0.3106, 0.2618], ["O", 0.4502, 0.0887, 0.9412], ["O", 0.017, 0.4887, 0.5037], ["O", 0.7288, 0.4981, 0.9443], ["O", 0.6917, 0.6915, 0.892], ["O", 0.1765, 0.6051, 0.5411], ["P", 0.1519, 0.1235, 0.4976], ["P", 0.2234, 0.9785, 0.3368], ["O", 0.3012, 0.0516, 0.7875], ["O", 0.2961, 0.9446, 0.9717], ["P", 0.5662, 0.0508, 0.8991], ["O", 0.8478, 0.1337, 0.5698], ["Si", 0.5045, 0.7181, 0.5161], ["Si", 0.9243, 0.5799, 0.4957], ["O", 0.8828, 0.5996, 0.0299], ["O", 0.6151, 0.4734, 0.5933], ["O", 0.9956, 0.6625, 0.1841], ["O", 0.9863, 0.2879, 0.1737]]}, "run_times": ["r²SCAN and HSE06 on the channel's crystal in our DFT code (8 atoms): 55 s on 16 vCPUs (Intel Xeon).", "melt, quench and vibrations of the glass with PET-MAD, 6 runs (117 atoms): 1,514 to 3,008 s each on 4 vCPUs (AMD EPYC, Intel Xeon).", "r²SCAN relaxation of the glass in our DFT code, 6 runs (117 atoms): 183 to 1,057 s each on 16 vCPUs (AMD EPYC).", "levels of the glass in our DFT code, once with HSE06 and twice with dielectric-dependent PBE0, 6 runs (117 atoms): 254 to 480 s each on 16 vCPUs (AMD EPYC).", "melt and quench of the insulator on the channel with PET-MAD, 10 runs (247 atoms): 591 to 1,438 s each on 16 vCPUs (AMD EPYC, Intel Xeon).", "r²SCAN relaxation of the stack in our DFT code, 10 runs (247 atoms): 266 to 717 s each on 16 vCPUs (AMD EPYC, Intel Xeon)."]}